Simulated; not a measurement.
{"formula": "AgFeO4", "space_group": "P-1", "property": "band gap", "method": {"name": "HSE06, without phonons or spin–orbit coupling", "program": "dft", "known_error": "In our tests on 44 magnetic insulators of 3d metals, HSE06 missed the measured gap, mostly an edge of absorption, by 0.7 eV on average, and was usually too wide."}, "notes": ["Those differ slightly, which adds to the error of any difference between the runs, and can by itself fail a check.", "Whether the gap is direct is judged in the zone of the magnetic cell, which is twice as large as the crystal's primitive cell and folds its bands.", "HSE06 can hold up moments and open a false gap in a compound that is really a metal, as many with one d electron or a mixed valence are.", "The remaining notes are on the crystal's structure and ground state.", "r²SCAN+U can choose the wrong magnetic order, or give one to a crystal that really has none."], "caution": "The crystal's structure or ground state is in some doubt; see the notes after the results.", "structure": {"cell": {"a": 4.753, "b": 5.1, "c": 6.334, "alpha": 84.99, "beta": 69.23, "gamma": 88.33}, "sites": [["Ag", "2i", 0.1777, 0.3756, 0.1474], ["Fe", "2i", 0.4823, 0.2353, 0.6027], ["O", "2i", 0.053, 0.9625, 0.9012], ["O", "2i", 0.2254, 0.5256, 0.6144], ["O", "2i", 0.3232, 0.0768, 0.4179], ["O", "2i", 0.4489, 0.698, 0.1345]], "relaxed_in": "r²SCAN+U (U = 2.5 eV on Fe)", "starting_structure": "a calculated one from the Alexandria database"}, "values": {"band_gap_eV": 0.83, "gap_type": "indirect", "least_direct_gap_eV": 0.87, "sizes_of_the_largest_moments_within_atomic_spheres_μB": {"Fe": 3.19, "O": 0.42, "Ag": 0.28}}, "ground_state": {"method": "r²SCAN+U", "program": "dft", "energy_above_hull_meV_per_atom": 170, "band_gap_eV": 0.15, "magnetic_order": "antiferromagnetic"}, "notes_on_the_results": {"notes": ["HSE06 was started in more than one way, since it can stay in whichever state of an open shell it begins with.", "The run that is given began from a filling of the orbitals that a search in PBEsol+U had found, with a U on the d or f orbitals in its semilocal first stage alone.", "It ends 9.7 meV per atom below the state that HSE06 reaches from r²SCAN+U's moments alone, on the same structure.", "The remaining notes are on the crystal's structure and ground state.", "The crystal holds O₂ or O₃ units that are hardly reduced. They gain from oxygen's fitted energy without having reacted, so it looks more stable than it is."]}, "run_times": {"this_property": ["HSE06 single point with band energies (24 atoms, 24 k-points, bands at 8 k-points, spin-polarised): 97 s on 16 vCPUs (Intel Xeon).", "PBEsol+U single point (24 atoms, 12 k-points, spin-polarised): 9 s on 4 vCPUs (Intel Xeon).", "PBEsol+U single point (24 atoms, 12 k-points, spin-polarised): 6 s on 16 vCPUs (Intel Xeon).", "PBEsol+U search for the lowest filling of the orbitals (24 atoms, 12 k-points, spin-polarised, light settings): 33 s on 4 vCPUs (Intel Xeon).", "HSE06 single point with band energies, 2 runs (24 atoms, 24 k-points, spin-polarised): 6.8 min (bands at 8 k-points) and 9.2 min (bands at 7 k-points) on 16 vCPUs (Intel Xeon).", "Together these used 4.8 vCPU-hours."]}}